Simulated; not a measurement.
{"formula": "Mg2Sc3TiS8", "space_group": "R-3m", "property": "phonon spectrum", "method": {"name": "harmonic phonons by finite displacements in r²SCAN", "program": "Our DFT code for the forces and phonopy 4.13 for the interpolation, with our own scripts for the force constants and sums", "known_error": "In our tests of r²SCAN, 11 of 136 crystals with a measured structure had an imaginary mode, and in 7 crystals whose lowest mode was at 20i to 73i cm⁻¹, VASP's lay within 9 cm⁻¹ of it."}, "notes": ["The force constants are from frozen waves at 4 distinct wavevectors, on a superlattice that is at least 14 Å across.", "The zone's boundary is listed only where a wave doubles the cell.", "The dispersion's lines are in the reciprocal axes of the conventional cell, and run from Γ up to the wave that doubles the primitive cell. A point with * is interpolated, which is least sure for the lowest branches, and can make a real mode imaginary. Without the LO–TO splitting, its longitudinal modes may be too low at ζ = 0, and any interpolated point is less sure.", "A negative frequency is an imaginary one.", "Wavevectors q are in the reciprocal axes of the conventional cell.", "The remaining notes are on the crystal's structure and ground state.", "r²SCAN can choose the wrong magnetic order, or give one to a crystal that really has none."], "caution": "Some of these results are doubtful; see the notes after them.", "values": {"has_imaginary_modes": true, "most_imaginary_frequency_cm-1": -158, "most_imaginary_at": "q = (0, 1/2, 1)", "highest_frequency_cm-1": 396, "optical_frequencies_at_gamma_cm-1": [99, 105, 105, 129, 129, 131, 155, 155, 185, 185, 191, 194, 194, 204, 215, 215, 226, 228, 228, 240, 240, 240, 269, 269, 270, 276, 276, 277, 308, 308, 319, 350, 350, 354, 354, 359, 359, 366, 369], "frequencies_at_zone_boundary_cm-1": {"q = (0, 1/2, 1)": [-158, 81, 87, 95, 96, 128, 136, 136, 139, 144, 158, 171, 186, 187, 190, 211, 215, 220, 222, 224, 224, 226, 241, 241, 247, 247, 253, 254, 262, 264, 305, 310, 316, 323, 343, 345, 346, 352, 352, 353, 378, 384], "q = (0, 0, 3/2)": [62, 62, 81, 81, 90, 98, 98, 135, 135, 151, 151, 160, 160, 175, 206, 206, 209, 215, 223, 223, 227, 227, 232, 246, 246, 251, 251, 264, 264, 272, 278, 278, 285, 312, 342, 346, 346, 351, 351, 365, 392, 396], "q = (1/2, 0, 1/2)": [64, 64, 95, 96, 99, 129, 139, 144, 144, 150, 160, 168, 184, 201, 206, 210, 215, 219, 219, 221, 225, 225, 238, 244, 251, 257, 261, 271, 275, 279, 291, 291, 292, 314, 347, 348, 350, 350, 352, 367, 388, 392]}, "dispersion_cm-1": {"(ζ, 0, 0)": {"ζ = 0": [0, 0, 0, 99, 105, 105, 129, 129, 131, 155, 155, 185, 185, 191, 194, 194, 204, 215, 215, 226, 228, 228, 240, 240, 240, 269, 269, 270, 276, 276, 277, 308, 308, 319, 350, 350, 354, 354, 359, 359, 366, 369], "ζ = 3/4*": [53, 76, 90, 96, 104, 113, 116, 122, 130, 141, 151, 167, 176, 181, 205, 205, 214, 214, 221, 222, 230, 236, 237, 239, 244, 252, 260, 262, 271, 273, 280, 283, 298, 317, 348, 348, 350, 351, 355, 369, 379, 386], "ζ = 3/2": [-158, 81, 87, 95, 96, 128, 136, 136, 139, 144, 158, 171, 186, 187, 190, 211, 215, 220, 222, 224, 224, 226, 241, 241, 247, 247, 253, 254, 262, 264, 305, 310, 316, 323, 343, 345, 346, 352, 352, 353, 378, 384]}, "(ζ, ζ, 0)": {"ζ = 0": [0, 0, 0, 99, 105, 105, 129, 129, 131, 155, 155, 185, 185, 191, 194, 194, 204, 215, 215, 226, 228, 228, 240, 240, 240, 269, 269, 270, 276, 276, 277, 308, 308, 319, 350, 350, 354, 354, 359, 359, 366, 369], "ζ = 1/3*": [-48, 75, 93, 99, 106, 112, 130, 135, 141, 153, 155, 167, 170, 193, 210, 212, 212, 214, 217, 221, 224, 231, 233, 246, 247, 255, 260, 266, 269, 273, 289, 292, 314, 318, 346, 349, 350, 352, 355, 372, 376, 383], "ζ = 1/2": [-158, 81, 87, 95, 96, 128, 136, 136, 139, 144, 158, 171, 186, 187, 190, 211, 215, 220, 222, 224, 224, 226, 241, 241, 247, 247, 253, 254, 262, 264, 305, 310, 316, 323, 343, 345, 346, 352, 352, 353, 378, 384]}, "(0, 0, ζ)": {"ζ = 0": [0, 0, 0, 99, 105, 105, 129, 129, 131, 155, 155, 185, 185, 191, 194, 194, 204, 215, 215, 226, 228, 228, 240, 240, 240, 269, 269, 270, 276, 276, 277, 308, 308, 319, 350, 350, 354, 354, 359, 359, 366, 369], "ζ = 3/4*": [30, 30, 91, 95, 103, 103, 122, 122, 135, 135, 145, 177, 177, 182, 198, 198, 209, 219, 219, 227, 227, 237, 238, 238, 240, 253, 266, 266, 273, 273, 288, 288, 289, 310, 348, 348, 349, 355, 355, 364, 373, 385], "ζ = 3/2": [62, 62, 81, 81, 90, 98, 98, 135, 135, 151, 151, 160, 160, 175, 206, 206, 209, 215, 223, 223, 227, 227, 232, 246, 246, 251, 251, 264, 264, 272, 278, 278, 285, 312, 342, 346, 346, 351, 351, 365, 392, 396]}}, "density_of_states": {"bin_width_cm-1": 20, "percent_of_modes": [0, 1, 1, 2, 4, 5, 7, 5, 4, 4, 10, 10, 9, 8, 4, 4, 1, 12, 5, 2], "percent_imaginary": 1.0}, "mean_frequency_cm-1": null, "zero_point_energy_meV_per_atom": null, "vibrational_entropy_J_per_K_mol_atoms": null, "isochoric_heat_capacity_J_per_K_mol_atoms": null}, "structure": {"cell": {"a": 7.519, "c": 18.199}, "sites": [["Mg", "6c", 0, 0, 0.3752], ["Sc", "9d", 0.5, 0, 0.5], ["Ti", "3a", 0, 0, 0], ["S", "6c", 0, 0, 0.242], ["S", "18h", 0.1547, 0.8453, 0.0833]], "relaxed_in": "r²SCAN", "starting_structure": "a calculated one from the Materials Project"}, "ground_state": {"method": "r²SCAN", "program": "our DFT code", "energy_above_hull_meV_per_atom": 23, "magnetic_order": "ferromagnetic", "kind_of_order_is_decided_in_this_method": false}, "notes_on_the_results": {"notes": ["With so small a gap the electrons are smeared by 0.15 eV, as a metal's are, which can put some of them across it.", "The band gap in r²SCAN is too small for Born charges, so the LO–TO splitting is left out near Γ, and the top of each band of modes may be too low. So may the highest frequency, and any gap between the bands may be too wide or not be real.", "There are imaginary modes at 1 of the 4 wavevectors that were calculated. The lowest calculated mode is 158i cm⁻¹ at q = (0, 1/2, 1). It has 51% of its kinetic energy on Sc and 49% on S. Sc moves furthest. So the crystal would distort at 0 K, unless zero-point motion prevents it. Heat can make such a structure stable, which harmonic phonons can't show.", "The sums over the modes don't count as values, since they need every mode to be real. With every imaginary mode, which is 1.0% of all, taken as a real one of the same size, the sums over the zone give a mean frequency of 229 cm⁻¹, a zero-point energy of 42.6 meV per atom, and at 298 K an entropy of 26.4 and a heat capacity of 22.3 J/(K·mol of atoms). The lowest gap in the spectrum runs from 327 to 341 cm⁻¹.", "The forces are those of its calculated ferromagnetic order at 0 K.", "The remaining notes are on the crystal's structure and ground state.", "The magnetic order is undecided, since the lowest states are too close to rank with confidence.", "The gap depends on the order: in r²SCAN and on the same k-points, another state, with opposed spins and no net moment, has a gap that is 0.11 eV wider.", "Calculated moments can open a gap as narrow as this crystal's in one that is really a metal, as r²SCAN's do in TaSe₂, though a real gap may also be wider."]}, "run_times": {"this_property": ["Our DFT code, r²SCAN single point (14 atoms, 128 k-points, spin-polarised): 27 s on 4 vCPUs (AMD EPYC).", "Our DFT code, r²SCAN single point, 47 runs (spin-polarised): from 30 s (14 atoms, 128 k-points) to 6.6 min (28 atoms, 64 k-points) on 16 vCPUs (AMD EPYC), summing to 79 min.", "phonopy, phonon spectrum and thermal properties from given force constants (14 atoms): 2 s on 4 vCPUs (AMD EPYC).", "phonopy, phonon density of states from given force constants (14 atoms): 1 s on 4 vCPUs (AMD EPYC).", "phonopy, phonon dispersion from given force constants (14 atoms): 1 s on 4 vCPUs (AMD EPYC).", "Together these used 21 vCPU-hours."]}}